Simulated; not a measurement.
{"conductor": "Re (hcp)", "boundary": "(11-27)[1-100] symmetric tilt boundary", "disorientation_deg": 50, "series": ["The resistance of grain boundaries in Re (hcp): symmetric tilt about [1-100]", "The resistance of the (11-27)[1-100] symmetric tilt boundary in hcp conductors"], "method": "Landauer transmission at zero bias between two semi-infinite perfect crystals, from plane-wave PAW DFT in our DFT code, in r²SCAN, PBEsol, LAK (the meta-GGA of Lebeda, Aschebrock and Kümmel) and PBEsol+SOC (with spin–orbit coupling), all on one structure. The junction's potential comes from a slab of 187 atoms, with about 15 Å or more of each crystal, k-points that span 38 Å or more, a Gaussian smearing of 0.1 eV and no search for lower electronic states. Each crystal's potential comes from a bulk run of its own. The plane waves fade out smoothly around 420 eV in r²SCAN, 330 eV in PBEsol, 570 eV in LAK and 330 eV in PBEsol+SOC. The conductance per area, G, is averaged over the electrons' energies at 300 K, with the atoms at rest, and is summed over 437 inequivalent k-points in r²SCAN, which the program refined. With G₁ and G₂ the perfect crystals' ballistic conductances, the specific resistance is 1/G − (1/G₁ + 1/G₂)/2, a formula that takes the arriving electrons' directions to be randomised. 1 fΩ m² is 10⁻¹⁵ Ω m². In r²SCAN, PBEsol, LAK and PBEsol+SOC we left out the program's second self-consistent run, at 300 K and on refined k-points.", "structure_found_by": "The clean boundary is flat, ordered and at 0 K. 956 trials on interatomic potentials, ranked by the learned potential PET-MAD, proposed its forms. r²SCAN relaxed the best in a periodic bicrystal, whose boundaries are about 12 Å apart, and this is the lowest that ended soundly, or the simplest that ties with it. It was then set between two perfect crystals at r²SCAN's lattice, which were held at the offset of that bicrystal's grains, and r²SCAN relaxed the 24 Å between them again, in a slab with about 7 Å or more of each.", "tests": "On 15 ordered grain boundaries in 11 conductors, 25 Å of each crystal in the slab changed the resistance by at most 0.5%. Relaxing a region about 10 Å thicker around each of those boundaries changed its resistance by at most 2%. As a second code, SIESTA with TBtrans repeated 200 of our smaller ordered boundaries in PBEsol, on the same structures and by the same formula. Of those, 95 had a guest, and 183 were drawn at random. It gave no result on 2 more. Our DFT code's whole resistance differed from SIESTA's by a median 1.3%, and by at most 20%.", "lab_check": "This method missed its lab check. As a share of what measured polycrystals show for each boundary crossed, which is itself uncertain by up to twofold, the median resistance of clean coincidence boundaries was about 90% in Al, 20% in Cu and 20% in Ni. Against less certain measurements it was about 50% in Au and 80% in Mo. Aluminium's coherent twin resisted 9 times as much as in its one measurement, in each of two programs. Earlier studies by this method missed too, as real boundaries in bulk metals resisted more than the calculated ones.", "doubts": ["Some of these results are doubtful; see the notes after them."], "results": {"r²SCAN": {"specific_resistance_fOhm_m2": 1.02, "conductance_per_fOhm_m2": 0.5808, "perfect_crystal's_ballistic_conductance_per_fOhm_m2": 1.43, "percent_of_channels_reflected": 59.4, "program's_estimate_of_the_k_sum's_error_in_the_conductance_percent": 0.9}, "PBEsol": {"specific_resistance_fOhm_m2": 0.984, "conductance_per_fOhm_m2": 0.5977, "perfect_crystal's_ballistic_conductance_per_fOhm_m2": 1.45, "percent_of_channels_reflected": 58.8, "program's_estimate_of_the_k_sum's_error_in_the_conductance_percent": 0.8}, "LAK": {"specific_resistance_fOhm_m2": 1.1, "conductance_per_fOhm_m2": 0.5472, "perfect_crystal's_ballistic_conductance_per_fOhm_m2": 1.37, "percent_of_channels_reflected": 59.9, "program's_estimate_of_the_k_sum's_error_in_the_conductance_percent": 0.8}, "PBEsol+SOC": {"specific_resistance_fOhm_m2": 1.41, "conductance_per_fOhm_m2": 0.4184, "perfect_crystal's_ballistic_conductance_per_fOhm_m2": 1.02, "percent_of_channels_reflected": 59.0, "program's_estimate_of_the_k_sum's_error_in_the_conductance_percent": 0.7}}, "range_across_methods_as_percent_of_their_mean": 37.8, "resistivity_that_one_such_boundary_across_a_line_every_10_nm_would_add_uOhm_cm": {"r²SCAN": 10.2, "PBEsol": 9.84, "LAK": 11.0, "PBEsol+SOC": 14.1}, "copper_calculated_likewise": {"boundary": "Σ5 (210)[001] symmetric tilt boundary", "specific_resistance_fOhm_m2": {"r²SCAN": 0.142, "PBEsol": 0.14, "LAK": 0.146}, "this_boundary's_over_that": {"r²SCAN": 7.2, "PBEsol": 7.0, "LAK": 7.5}}, "the_boundary": {"about": "In r²SCAN, for the clean boundary in the periodic bicrystal. A bond joins atoms within 3.32 Å. An atom is disturbed if its neighbours lie, as a root mean square, over a tenth of the shortest bond from their places in either grain. The grains are distorted even in their middles, so the bicrystal's two boundaries interact. ", "lattice_constants_A": [2.758, 2.758, 4.462], "energy_J_m2": 1.636, "excess_volume_A3_per_A2": 0.22, "repeat's_area_A2": 50.8, "the_boundary's_plane_is": "a mirror", "disturbed_atoms_per_nm2": 37.4, "net_bonds_missing_per_nm2": 7.9, "shortest_distances_A": {"bicrystal": {"Re–Re": 2.45}, "bulk": {"Re–Re": 2.74}}}, "its_electrons": {"method": "r²SCAN", "percent_reflected_at_0.15_eV_below_the_Fermi_level_at_it_and_0.15_eV_above": [59, 59, 61], "least_and_most_Bader_charge_e": {"between_the_crystals": {"Re": [-0.08, 0.04]}, "in_the_lower_crystal": {"Re": 0.0}}}, "structure": {"repeat_in_the_plane_A": [[4.7775, 0.0, 0.0], [-2.3887, 10.6352, 0.0]], "lower_crystal": {"fills_the_heights_below_A": -0.033, "vectors_A": [[4.7775, 0.0, 0.0], [2.3887, 10.6352, 0.0], [2.3887, 1.2519, 0.5786]], "atoms_A": [["Re", 2.787, 2.346, 5.898], ["Re", 4.379, 3.282, 3.872]]}, "atoms_between_A": [["Re", 0.391, 0.463, 0.102], ["Re", 1.999, 6.412, 0.382], ["Re", 2.777, 1.717, 0.679], ["Re", -0.39, 7.667, 0.954], ["Re", 0.394, 2.959, 1.279], ["Re", 1.992, 8.894, 1.59], ["Re", 2.782, 4.21, 1.858], ["Re", -0.407, 10.161, 2.125], ["Re", 0.404, 5.471, 2.429], ["Re", 4.375, 0.788, 2.683], ["Re", 2.79, 6.724, 2.984], ["Re", 1.989, 2.012, 3.314], ["Re", 0.388, 7.959, 3.598], ["Re", -0.395, 3.292, 3.846], ["Re", -1.991, 9.227, 4.172], ["Re", 1.985, 4.536, 4.448], ["Re", 0.418, 10.455, 4.743], ["Re", -0.407, 5.77, 5.053], ["Re", 0.393, 1.083, 5.308], ["Re", 2.003, 7.049, 5.573], ["Re", 2.795, 2.345, 5.887], ["Re", -0.393, 8.274, 6.22], ["Re", 0.382, 3.59, 6.469], ["Re", 1.992, 9.52, 6.842], ["Re", 2.766, 4.832, 7.089], ["Re", 1.969, 0.183, 7.218], ["Re", 0.392, 6.119, 7.576], ["Re", 4.393, 1.398, 7.928], ["Re", 2.775, 7.317, 8.221], ["Re", 1.967, 2.624, 8.466], ["Re", 0.381, 8.61, 8.822], ["Re", -0.391, 3.96, 9.082], ["Re", -1.886, 9.811, 9.495], ["Re", 1.902, 5.159, 9.694], ["Re", 2.89, 0.426, 9.808], ["Re", -0.388, 6.427, 10.163], ["Re", 0.305, 1.798, 10.58], ["Re", 1.923, 7.723, 10.749], ["Re", 2.717, 2.975, 10.857], ["Re", 1.876, 0.451, 12.084], ["Re", 2.88, 5.561, 12.084], ["Re", 1.936, 10.063, 12.084], ["Re", 0.368, 4.074, 12.084], ["Re", -0.369, 8.337, 12.084], ["Re", 2.717, 2.975, 13.312], ["Re", 1.923, 7.723, 13.42], ["Re", 0.305, 1.798, 13.589], ["Re", -0.388, 6.427, 14.006], ["Re", 2.89, 0.426, 14.361], ["Re", 1.902, 5.159, 14.474], ["Re", -1.886, 9.811, 14.674], ["Re", -0.391, 3.96, 15.086], ["Re", 0.381, 8.61, 15.347], ["Re", 1.967, 2.624, 15.703], ["Re", 2.775, 7.317, 15.948], ["Re", 4.393, 1.398, 16.241], ["Re", 0.392, 6.119, 16.593], ["Re", 1.969, 0.183, 16.951], ["Re", 2.766, 4.832, 17.08], ["Re", 1.992, 9.52, 17.327], ["Re", 0.382, 3.59, 17.7], ["Re", -0.393, 8.274, 17.949], ["Re", 2.795, 2.345, 18.282], ["Re", 2.003, 7.049, 18.596], ["Re", 0.393, 1.083, 18.86], ["Re", -0.407, 5.77, 19.115], ["Re", 0.418, 10.455, 19.426], ["Re", 1.985, 4.536, 19.721], ["Re", -1.991, 9.227, 19.997], ["Re", -0.395, 3.292, 20.323], ["Re", 0.388, 7.959, 20.571], ["Re", 1.989, 2.012, 20.854], ["Re", 2.79, 6.724, 21.185], ["Re", 4.375, 0.788, 21.486], ["Re", 0.404, 5.471, 21.74], ["Re", -0.407, 10.161, 22.044], ["Re", 2.782, 4.21, 22.311], ["Re", 1.992, 8.894, 22.578], ["Re", 0.394, 2.959, 22.89], ["Re", -0.39, 7.667, 23.214], ["Re", 2.777, 1.717, 23.49], ["Re", 1.999, 6.412, 23.786], ["Re", 0.391, 0.463, 24.067]], "upper_crystal": {"fills_the_heights_above_A": 24.202, "vectors_A": [[-4.7775, 0.0, 0.0], [-2.3887, -10.6352, 0.0], [-2.3887, -1.2519, 0.5786]], "atoms_A": [["Re", -0.398, 8.289, 17.982], ["Re", -1.991, 7.353, 15.957]]}}, "notes_on_the_results": {"doubts": ["The bicrystal in which it was searched was distorted even in its grains' middles, so thicker grains may have another form.", "In the transmission's longer slab r²SCAN leaves a force of 0.19 eV/Å on a relaxed atom."]}, "run_times": ["r²SCAN relaxation between two leads, in our DFT code (131 atoms): 386 s on 32 vCPUs (Intel Xeon).", "r²SCAN transmission in our DFT code (187 atoms): 7,322 s on 32 vCPUs (Intel Xeon).", "PBEsol transmission in our DFT code (187 atoms): 5,597 s on 32 vCPUs (AMD EPYC).", "LAK transmission in our DFT code (187 atoms): 7,228 s on 32 vCPUs (Intel Xeon).", "PBEsol+SOC transmission in our DFT code (187 atoms): 1,538 s on one H100."]}